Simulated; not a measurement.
{"formula": "Na2MoO4", "space_group": "Fd-3m", "property": "refractive index and optical absorption", "method": {"name": "r²SCAN by independent particles, moved to HSE06's gap, without excitons, local fields, phonons or spin–orbit coupling", "program": "dft", "known_error": "In our tests on 54 crystals with direct gaps over 1.2 eV, it missed the refractive index measured below the gap by 3% on average, while Abbe numbers were about a quarter too high, and absorption near the edge was often only half the measured."}, "notes": ["The onsets share the error of HSE06's gap. In our tests on 35 oxides of early transition metals to which it gave over 4 eV, HSE06's gap was always wider than the measured one, mostly an edge of absorption, by 1.0 eV on average.", "The remaining notes are on the crystal's structure and ground state.", "In a wide-gap oxide of Ti, V, Nb, Ta, Mo or W, the gap in r²SCAN is typically 0 to 15% below the measured edge of absorption, by our tests."], "structure": {"origin_choice": 2, "cell": {"a": 9.067}, "sites": [["Na", "16c", 0, 0, 0], ["Mo", "8b", 0.375, 0.375, 0.375], ["O", "32e", 0.2621, 0.2621, 0.2621]], "relaxed_in": "r²SCAN", "starting_structure": "a measured one from the Crystallography Open Database"}, "values": {"refractive_index_at_long_wavelengths": 1.85, "electronic_permittivity": 3.43, "refractive_index_at_589_nm": 1.89, "abbe_number": 32, "onset_of_direct_absorption_at_1_per_μm_eV": 6.0, "onset_above_band_gap_eV": 0.02, "onset_of_direct_absorption_at_10_per_μm_eV": 6.0, "direct_absorption_at_589_nm_per_μm": 0, "efficiency_of_an_ideal_solar_cell_0.5_μm_thick_by_direct_absorption_percent": 0.0}, "measured": ["The measured refractive index is 1.714, for white light, by immersing grains in oils, on a powder (Swanson et al., NBS Monograph 25, Section 1, 1962).", "An index that is measured with visible or near-infrared light lies above its long-wavelength limit, and the more so the nearer the light is to the gap."], "ground_state": {"method": "r²SCAN", "program": "dft", "energy_above_hull_meV_per_atom": 0, "magnetic_order": "none"}, "notes_on_the_results": {"notes": ["Every transition is moved up by 1.13 eV, which makes the least direct gap 6.00 eV, as in HSE06. That is also its band gap, to within 0.02 eV.", "The transition across r²SCAN's least direct gap, at Γ, is allowed: its Kane energy 2|p|²/m is 1.50 eV, as a mean over polarisations. Several states lie at each end, and the Kane energy is summed over those at one end.", "Up to 13 eV, the mean ε₂, smoothed, has 6 peaks, of which the lowest in energy and the most prominent are 9.3 at 6.4 eV, 3.7 at 8.1 eV, 6.8 at 9.5 eV and 5.2 at 10.7 eV."]}, "run_times": {"this_property": ["HSE06 single point with band energies (14 atoms, 3×3×3 k-mesh, bands at 4 k-points): 12 s on 16 vCPUs (AMD EPYC).", "r²SCAN single point with independent-particle optics, 2 runs (14 atoms, 5×5×5 k-mesh): 7 s (1 k-point for the optics, 37 empty bands) and 57 s (52 empty bands) on 4 vCPUs (AMD EPYC).", "Together these used 7.5 vCPU-minutes."]}}